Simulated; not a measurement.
{"formula": "NaBa2OsO6", "space_group": "Fm-3m", "property": "plasma frequency and Fermi velocity", "method": {"name": "r²SCAN", "program": "The DFT code and BoltzTraP2 26.3.1", "known_error": "In our tests on 28 metals, its plasma frequencies missed the measured ones by 13% in the median and were mostly too high, most of all in the magnets Fe and FeSn, at 1.7 and 2.6 times the measured."}, "notes": ["BoltzTraP2 interpolated the bands from 328 irreducible k-points. The sums over the Fermi surface are at 300 K, without spin–orbit coupling. The plasma frequency is Drude's, unscreened. All electrons are taken to have one mean free path λ, which isn't calculated. Correlations that make electrons heavier are left out.", "These are the figures of the magnetic order that is given, and can change much with that order.", "The remaining notes are on the crystal's structure and ground state.", "Without a U, r²SCAN can turn an insulating oxide or halide with moments into a metal.", "The magnetic orders were compared without spin–orbit coupling, which is strong on Os, and can change which is lowest.", "r²SCAN can give a metal moments that are too large, or that the real one lacks, and can choose the wrong order."], "caution": "The crystal's structure or ground state is in some doubt; see the notes after the results.", "structure": {"cell": {"a": 8.278}, "sites": [["Na", "4a", 0, 0, 0], ["Ba", "8c", 0.25, 0.25, 0.25], ["Os", "4b", 0.5, 0.5, 0.5], ["O", "24e", 0.2728, 0, 0]], "relaxed_in": "r²SCAN", "starting_structure": "a measured one from the Crystallography Open Database"}, "values": {"plasma_frequency_eV": 1.13, "rms_fermi_velocity_1e5_m_per_s": 1.51, "resistivity_times_mean_free_path_1e-16_ohm_m2": 67.9, "spin_polarisation_of_current_percent": 99}, "ground_state": {"method": "r²SCAN", "program": "dft", "energy_above_hull_meV_per_atom": 0, "magnetic_order": "ferromagnetic"}, "notes_on_the_results": {"notes": ["The mean plasma frequency is 1.13 eV for the majority spin and 0.08 eV for the minority spin, which add in squares. In these sums the two spins have 0.30 and 0.00 states per eV and atom. With one relaxation time, the current's spin polarisation is 99%, in favour of the majority spin.", "The remaining notes are on the crystal's structure and ground state.", "The Os ions lie on a symmetry axis and, by a rough count from the net moment, may have their d level partly filled. Uniform strains that split it led to no clearly lower state, but no run started from a Jahn–Teller distortion that alternates from ion to ion. So r²SCAN could have missed a gap that needs such a distortion, or an order of the orbitals or charges."]}, "run_times": {"this_property": ["r²SCAN single point with band energies, 7 runs (10 atoms, 1,024 k-points, spin-polarised): from 10 s (bands at 29 k-points) to 24 s (bands at 328 k-points) on 16 vCPUs (AMD EPYC), summing to 2.1 min.", "BoltzTraP2, band interpolation and Boltzmann transport, 4 runs (10 atoms, 4 bands): from 4 s (29 irreducible k-points) to 5 s (328 irreducible k-points) on 4 vCPUs (AMD EPYC), summing to 18 s.", "Together these used 35 vCPU-minutes."]}}